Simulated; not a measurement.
{"formula": "La2Ni3RuAs4", "space_group": "P-4m2", "property": "orbital make-up of the electronic states", "method": {"name": "r²SCAN, with Löwdin's projections of the states", "program": "our DFT code", "known_error": "In our tests on 61 crystals, our DFT code and VASP agreed within 0.05 eV on a centre and 1 point on a share nine times in ten, but another choice of orbitals often changes a share by 10 to 60% of itself, and typically moves a centre by 0.1 eV, or by 0.3 for an early metal's d and 0.7 for a metal's p."}, "notes": ["Our DFT code projects the states on free atoms' orbitals, made orthogonal by Löwdin's method, and our own script averages over energy, so counts and shares are approximate.", "A shell's centre is the mean energy of the middle 80% of its filled states, over all its element's atoms, and its marks are the means around their 10% and 90% points. Its count includes its share of the bonds, so a formally empty shell has one too.", "Energies are from the Fermi level, and states are counted down to −12 eV, or −17 for La 5d, As 4s and As 4p. A shell may have gaps between its marks, so its centre is a mean and needn't be a level. Weight in a distant band can pull a mark far out, and the centre too.", "Densities of states are of both spins, and are converged to about 5%, except beside narrow peaks and in dips. Those at the Fermi level are averaged over about 0.1 eV, so beside a steep edge they take in its tail.", "The rest of the states lies in shells that aren't named, such as most elements' outer s, or in no orbital, as between the atoms. Most metals' empty p shells aren't projected on, so their neighbours' counts and shares take in part of that weight.", "The d shell of La is wide enough to take in part of the neighbours' states, so its weight in the filled states and at the Fermi level can be too high.", "The f shell of La is empty in the free atom, so its count is mixed in from other states, and its weight in the filled states and at the Fermi level depends much on the projection."], "caution": "The crystal's structure or ground state is in some doubt; see the notes after the results.", "values": {"filled_shells": {"La 5d": {"electrons_per_atom": 2.3, "centre_eV": null, "lower_mark_eV": null, "upper_mark_eV": -0.5}, "La 4f": {"electrons_per_atom": 0.2, "centre_eV": -2.04, "lower_mark_eV": -5.3, "upper_mark_eV": -0.3}, "Ni 3d": {"electrons_per_atom": 8.9, "centre_eV": -2.28, "lower_mark_eV": -4.1, "upper_mark_eV": -1.2}, "Ru 4d": {"electrons_per_atom": 7.4, "centre_eV": -2.4, "lower_mark_eV": -4.9, "upper_mark_eV": -0.6}, "As 4s": {"electrons_per_atom": 1.5, "centre_eV": -11.77, "lower_mark_eV": -12.9, "upper_mark_eV": -6.9}, "As 4p": {"electrons_per_atom": 3.6, "centre_eV": -4.21, "lower_mark_eV": -6.2, "upper_mark_eV": -1.3}}, "states_at_the_fermi_level_per_eV_per_atom": 0.31, "mean_states_per_eV_per_atom_in_ranges_from_the_fermi_level": {"−1.5 to 0 eV": 0.67, "−0.3 to 0 eV": 0.49, "0 to 0.3 eV": 0.39, "0 to 1.5 eV": 0.43}, "shares_at_the_fermi_level_percent": {"Ni 3d": 24, "Ru 4d": 23, "As 4p": 22, "La 5d": 18, "La 4f": 4, "As 4s": 3, "the rest": 5}, "states_at_the_fermi_level_per_eV_per_atom_of_its_element": {"La 5d": 0.27, "La 4f": 0.058, "Ni 3d": 0.25, "Ru 4d": 0.72, "As 4s": 0.022, "As 4p": 0.17}}, "structure": {"cell": {"a": 4.237, "c": 9.676}, "sites": [["La", "2g", 0, 0.5, 0.2547], ["Ni", "1a", 0, 0, 0], ["Ni", "2g", 0, 0.5, 0.6135], ["Ru", "1b", 0.5, 0.5, 0], ["As", "1c", 0.5, 0.5, 0.5], ["As", "1d", 0, 0, 0.5], ["As", "2g", 0, 0.5, 0.8642]], "relaxed_in": "r²SCAN", "starting_structure": "a calculated one from the Alexandria database"}, "ground_state": {"method": "r²SCAN", "program": "our DFT code", "energy_above_hull_meV_per_atom": 47, "magnetic_order": "ferromagnetic", "kind_of_order_is_decided_in_this_method": false}, "notes_on_the_results": {"notes": ["Part of La 5d lies far down, among the s bands, which pull its lower mark down to −9.6 eV, and can pull its centre too, which comes out at −3.18 eV, so neither is given as a value.", "Within 1.5 eV of the Fermi level the density of states, per eV and atom and averaged over about 0.1 eV, is highest (1.45) at the lower end of that range. Within 1.5 eV of the Fermi level it is lowest (0.23) at +1.25 eV.", "The remaining notes are on the crystal's structure and ground state.", "The magnetic order is undecided, since the lowest states are too close to rank with confidence. DFT often gives a metal weak moments that the real one lacks, so this one's may not be real."]}, "run_times": {"this_property": ["Our DFT code, r²SCAN single point with density of states (10 atoms, 324 k-points, 1,792-point k-mesh for the density of states, spin-polarised): 93 s on 16 vCPUs (AMD EPYC)."]}}